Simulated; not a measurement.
{"formula": "BaCeCuSeS2", "space_group": "Cmcm", "property": "refractive index and optical absorption", "method": {"name": "r²SCAN+rVV10 by independent particles, moved to HSE06's gap, without excitons, local fields, phonons or spin–orbit coupling", "program": "dft", "known_error": "We have no test on magnets, and in our tests on 54 other crystals with direct gaps over 1.2 eV, it missed the refractive index measured below the gap by 3% on average."}, "notes": ["Spin–orbit coupling, which is left out, splits a partly filled f shell, and may change the gap and this spectrum markedly.", "The onsets share the error of HSE06's gap. We have no test on such magnets, and in our tests on 44 magnetic insulators of 3d metals HSE06 missed the measured gap by 0.7 eV on average.", "The remaining notes are on the crystal's structure and ground state.", "r²SCAN leaves the 4f electron of trivalent Ce at the Fermi level, which can make an insulator a metal. A partly filled 4f shell has several states in r²SCAN, and a calculation can end in one that is up to 0.1 eV per atom above the lowest.", "Beside the open 4f shell of trivalent Ce, Eu or Yb, the gap in r²SCAN+rVV10 usually opens at the 4f levels, and was 4 to 8 times too narrow in our tests on five oxides.", "r²SCAN+rVV10 can choose the wrong magnetic order, or give one to a crystal that really has none."], "caution": "Some of these results are doubtful; see the notes after them.", "structure": {"cell": {"a": 4.149, "b": 13.63, "c": 10.921}, "sites": [["Ba", "4c", 0, 0.2446, 0.25], ["Ce", "4a", 0, 0, 0], ["Cu", "4c", 0, 0.5323, 0.25], ["Se", "4c", 0, 0.9259, 0.25], ["S", "8f", 0, 0.3691, 0.5765]], "relaxed_in": "r²SCAN+rVV10", "starting_structure": "a calculated one from the Open Quantum Materials Database"}, "values": {"refractive_index_at_long_wavelengths": 2.28, "electronic_permittivity": 5.19, "refractive_index_at_589_nm": 2.37, "refractive_index_at_589_nm_by_polarisation": {"along a": 2.4, "along b": 2.3, "along c": 2.4}, "birefringence_at_long_wavelengths": 0.087, "birefringence_at_589_nm": 0.105, "abbe_number": null, "onset_of_direct_absorption_at_1_per_μm_eV": 2.99, "onset_above_band_gap_eV": 0.81, "onset_of_direct_absorption_at_10_per_μm_eV": 4.43, "direct_absorption_at_589_nm_per_μm": 0, "efficiency_of_an_ideal_solar_cell_0.5_μm_thick_by_direct_absorption_percent": 4.8}, "ground_state": {"method": "r²SCAN+rVV10", "program": "dft", "energy_above_hull_meV_per_atom": 16, "magnetic_order": "antiferromagnetic", "kind_of_order_is_decided_in_this_method": false}, "notes_on_the_results": {"notes": ["Every transition is moved up by 1.93 eV, which makes the least direct gap 2.34 eV, as in HSE06. The band gap in HSE06 is 2.18 eV, and without phonons nothing is absorbed between the two.", "The transition across r²SCAN+rVV10's least direct gap is forbidden or nearly so: its Kane energy 2|p|²/m is under 0.01 eV. The first transition at that point whose mean Kane energy is 1 eV or more lies 2.88 eV higher.", "Direct absorption that is under 1 per μm, but can still matter in a thick piece, begins at the least direct gap of 2.34 eV.", "Some polarisation reaches 1 per μm at 2.96 eV, and each has done so by 3.58 eV. But they don't all reach it at once until 4.05 eV. By axis, it is first reached at 2.99 eV along a, 3.58 eV along b and 2.96 eV along c.", "Up to 9 eV, the mean ε₂, smoothed by 0.1 eV, has a peak of 8.1 at 6.0 eV.", "The mean index rises by 0.0700 from 656 to 486 nm, for an Abbe number of 19.5, which doesn't count, since the crystal absorbs at or near those wavelengths.", "Sunlight (AM1.5G) offers 11.0 mA/cm² above the band gap of 2.18 eV, of which a film 500 nm thick on a mirror, with no reflection at its front, absorbs 2.8 by direct transitions. With only the radiative loss of a perfect absorber with that gap, a film's efficiency would be 4.8%. That is as uncertain as the absorption near the edge.", "The shift exceeds the gap that it corrects, so the strength of the absorption near the edge is uncertain. Where that absorption is strong, the index is uncertain too, even at long wavelengths. In a magnet one shift for all transitions is crude, and those within an ion's own shell, which colour many such crystals, are missing. r²SCAN+rVV10 misplaces the f levels of Ce, so the transitions from or to them are unreliable.", "The remaining notes are on the crystal's structure and ground state.", "The magnetic order is undecided, since the states that were compared may fill their orbitals differently."]}, "run_times": {"this_property": ["HSE06 single point with band energies (24 atoms, 12 k-points, bands at 7 k-points, spin-polarised): 14 min on 32 vCPUs (AMD EPYC).", "r²SCAN+rVV10 single point with independent-particle optics, with its SCF unconverged, 3 runs (24 atoms, 144 k-points, spin-polarised): from 9.8 min to 18 min (both of those: 180 empty bands) on 16 vCPUs (Intel Xeon), summing to 38 min.", "r²SCAN+rVV10 single point with independent-particle optics, 2 runs (24 atoms, 144 k-points, spin-polarised): 11 min (1 k-point for the optics, 99 empty bands) and 1.8 h (180 empty bands, k·p interpolation between the k-points) on 32 vCPUs (Intel Xeon).", "Together these used 81 vCPU-hours."]}}